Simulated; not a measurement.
{"formula": "RaHI", "space_group": "P4/nmm", "property": "refractive index and optical absorption", "method": {"name": "r²SCAN+rVV10 by independent particles, moved to HSE06's gap, without excitons, local fields, phonons or spin–orbit coupling", "program": "dft", "known_error": "In our tests on 54 crystals with direct gaps over 1.2 eV, it missed the refractive index measured below the gap by 3% on average, while Abbe numbers were about a quarter too high, and absorption near the edge was often only half the measured."}, "notes": ["If p, d or f levels of I form a band edge, spin–orbit coupling mixes them, which can brighten a weak or forbidden transition, though not one that parity forbids, and can shrink the spread between polarisations.", "The onsets share the error of HSE06's gap. In our tests on 150 semiconductors to which it gave 1 to 4 eV, HSE06 missed the measured gap by 0.3 eV on average, and was up to about 1 eV too narrow in ionic ones.", "The remaining notes are on the crystal's structure and ground state.", "Nearly all the compounds of Ra from which the hull is built are copies of like elements' compounds, so a missing competing phase is likelier than usual.", "The gap in r²SCAN+rVV10 is typically 20 to 30% too narrow, by our tests.", "With spin–orbit coupling a gap in r²SCAN+rVV10 is usually too narrow, so it needn't be nearer the real one than the gap without."], "caution": "Some of these results are doubtful; see the notes after them.", "structure": {"origin_choice": 2, "cell": {"a": 4.867, "c": 7.799}, "sites": [["Ra", "2c", 0.25, 0.25, 0.1763], ["H", "2a", 0.75, 0.25, 0], ["I", "2c", 0.25, 0.25, 0.6586]], "relaxed_in": "r²SCAN+rVV10", "starting_structure": "a guess, made by putting other elements into another crystal's structure, with its cell estimated from like compounds, by learned potentials and a fit to DFT's volumes"}, "values": {"refractive_index_at_long_wavelengths": 2.02, "electronic_permittivity": 4.09, "refractive_index_at_589_nm": 2.08, "refractive_index_at_589_nm_by_polarisation": {"across c": 2.09, "along c": 2.08}, "birefringence_at_long_wavelengths": 0.004, "birefringence_at_589_nm": 0.002, "abbe_number": 24, "onset_of_direct_absorption_at_1_per_μm_eV": 4.87, "onset_above_band_gap_eV": 1.04, "onset_of_direct_absorption_at_10_per_μm_eV": 5.3, "direct_absorption_at_589_nm_per_μm": 0, "efficiency_of_an_ideal_solar_cell_0.5_μm_thick_by_direct_absorption_percent": 0.0}, "ground_state": {"method": "r²SCAN+rVV10", "program": "dft", "energy_above_hull_meV_per_atom": 0, "magnetic_order": "none"}, "notes_on_the_results": {"notes": ["Every transition is moved up by 0.53 eV, which makes the least direct gap 3.83 eV, as in HSE06. That is also its band gap.", "The transition across r²SCAN+rVV10's least direct gap, at Z, is forbidden or nearly so: its Kane energy 2|p|²/m is under 0.01 eV. The first transition at that point whose mean Kane energy is 1 eV or more lies 1.03 eV higher.", "Direct absorption that is under 1 per μm, but can still matter in a thick piece, begins at the least direct gap of 3.83 eV.", "Some polarisation reaches 1 per μm at 4.85 eV, and at 4.93 eV all of them do, a spread of 0.09 eV. By axis, it is first reached at 4.93 eV across c and 4.85 eV along c.", "Up to 11 eV, the mean ε₂, smoothed by 0.1 eV, has peaks of 8.0 at 6.2 eV and 6.0 at 8.4 eV.", "Spin–orbit coupling, which is left out, narrows the least direct gap by 0.15 eV, and may move the onsets by as much."]}, "run_times": {"this_property": ["HSE06 single point with band energies (6 atoms, 32 k-points, bands at 3 k-points): 10 s on 16 vCPUs (AMD EPYC).", "r²SCAN+rVV10 single point with independent-particle optics, 2 runs (6 atoms, 96 k-points): 25 s (1 k-point for the optics, 25 empty bands) and 2.3 min (43 empty bands, k·p interpolation between the k-points) on 4 vCPUs (Intel Xeon).", "Together these used 13 vCPU-minutes."]}}